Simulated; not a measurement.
{"formula": "IrInGa", "space_group": "P-62m", "property": "orbital make-up of the electronic states", "method": {"name": "r²SCAN, with Löwdin's projections of the states", "program": "our DFT code", "known_error": "In our tests on 61 crystals, our DFT code and VASP agreed within 0.05 eV on a centre and 1 point on a share nine times in ten, but another choice of orbitals often changes a share by 10 to 60% of itself, and typically moves a centre by 0.1 eV, or by 0.3 for an early metal's d and 0.7 for a metal's p."}, "notes": ["Our DFT code projects the states on free atoms' orbitals, made orthogonal by Löwdin's method, and our own script averages over energy, so counts and shares are approximate.", "A shell's centre is the mean energy of the middle 80% of its filled states, over all its element's atoms, and its marks are the means around their 10% and 90% points. Its count includes its share of the bonds, so a formally empty shell has one too.", "Energies are from the Fermi level, and states are counted down to −12 eV, or −17 for In 5s, In 5p, Ga 4s and Ga 4p. A shell may have gaps between its marks, so its centre is a mean and needn't be a level. Weight in a distant band can pull a mark far out, and the centre too.", "Densities of states are of both spins, and are converged to about 5%, except beside narrow peaks and in dips. Those at the Fermi level are averaged over about 0.1 eV, so beside a steep edge they take in its tail.", "The rest of the states lies in shells that aren't named, such as most elements' outer s, or in no orbital, as between the atoms. Most metals' empty p shells aren't projected on, so their neighbours' counts and shares take in part of that weight.", "These states are calculated without spin–orbit coupling, which would split In 5p and Ir 5d."], "structure": {"cell": {"a": 6.989, "c": 3.663}, "sites": [["Ir", "1a", 0, 0, 0], ["Ir", "2d", "1/3", "2/3", 0.5], ["In", "3f", 0.3948, 0, 0], ["Ga", "3g", 0.7383, 0, 0.5]], "relaxed_in": "r²SCAN", "starting_structure": "a calculated one from the Alexandria database"}, "values": {"filled_shells": {"Ir 5d": {"electrons_per_atom": 8.2, "centre_eV": -2.79, "lower_mark_eV": -5.0, "upper_mark_eV": -1.2}, "In 5s": {"electrons_per_atom": 1.0, "centre_eV": -6.14, "lower_mark_eV": -9.6, "upper_mark_eV": -2.2}, "In 5p": {"electrons_per_atom": 1.9, "centre_eV": -4.29, "lower_mark_eV": -8.9, "upper_mark_eV": -0.9}, "Ga 4s": {"electrons_per_atom": 1.1, "centre_eV": -6.81, "lower_mark_eV": -10.0, "upper_mark_eV": -2.6}, "Ga 4p": {"electrons_per_atom": 2.0, "centre_eV": -4.21, "lower_mark_eV": -8.5, "upper_mark_eV": -0.8}}, "states_at_the_fermi_level_per_eV_per_atom": 0.36, "mean_states_per_eV_per_atom_in_ranges_from_the_fermi_level": {"−1.5 to 0 eV": 0.45, "−0.3 to 0 eV": 0.33, "0 to 0.3 eV": 0.38, "0 to 1.5 eV": 0.36}, "shares_at_the_fermi_level_percent": {"Ir 5d": 37, "Ga 4p": 24, "In 5p": 21, "Ga 4s": 6, "In 5s": 5, "the rest": 8}, "states_at_the_fermi_level_per_eV_per_atom_of_its_element": {"Ir 5d": 0.4, "In 5s": 0.056, "In 5p": 0.23, "Ga 4s": 0.063, "Ga 4p": 0.26}}, "ground_state": {"method": "r²SCAN", "program": "our DFT code", "energy_above_hull_meV_per_atom": 79, "magnetic_order": "none"}, "notes_on_the_results": {"notes": ["Within 1.5 eV of the Fermi level the density of states, per eV and atom and averaged over about 0.1 eV, is highest (0.86) at −0.85 eV. It stays above half of that from −1.23 to −0.58 eV. Within 1.5 eV of the Fermi level it is lowest (0.20) at the lower end of that range.", "The remaining notes are on the crystal's structure and ground state.", "Another structure of this formula, one from Alexandria in space group Pnma, lies 75 meV per atom below the crystal."]}, "run_times": {"this_property": ["Our DFT code, r²SCAN single point with density of states (9 atoms, 360 k-points, 2,178-point k-mesh for the density of states): 32 s on 16 vCPUs (Intel Xeon)."]}}